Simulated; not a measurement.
{"formula": "Sr3CaPtO6", "space_group": "R-3c", "property": "Seebeck coefficient against doping and temperature", "of": {"carriers": "electrons"}, "method": {"name": "Boltzmann equation at a constant relaxation time, on HSE06's bands with spin–orbit coupling, as our own script fitted them to its levels and r²SCAN's", "program": "The DFT code and BoltzTraP2 26.3.1", "known_error": "In our only tests with gaps over 1 eV in r²SCAN, on three oxides and TiCoSb, whose gaps reach 2.2 eV, it fell short of all 14 measured coefficients, typically by a third."}, "notes": ["BoltzTraP2 interpolated the bands from 102 k-points that symmetry leaves distinct, and misses further points near the edges by about 1 meV.", "Each mass is that of one parabolic band with as many electrons and the same conductivity or Seebeck coefficient.", "The values without an axis are for grains of all orientations side by side.", "While one sign of carrier conducts, the coefficient depends on how the relaxation time changes with energy, and not on its length. The second set of values has scattering in proportion to the density of states, which in doped crystals missed measurements by more, nearly always falling short, and sometimes had the wrong sign.", "Doping only moves the Fermi level in the static crystal's bands, which is crude at 10²¹ per cm³. Phonon drag and polarons are left out, and whether the crystal can be so doped or so heated isn't calculated.", "The remaining notes are on the crystal's structure and ground state.", "In our tests on compounds of Rh, Ir, Pd, Pt or Au with oxygen or a halogen, the gap in r²SCAN was typically 30 to 50% narrower than HSE06's, which may itself be too wide."], "caution": "Some of these results are doubtful; see the notes after them.", "values": {"net_doping_per_cm3": [1e+18, 1e+19, 1e+20, 1e+21], "seebeck_coefficient_microvolt_per_K": {"300 K": [-772, -574, -376, -181], "600 K": [-826, -627, -429, -230], "900 K": [-850, -651, -453, -253]}, "seebeck_coefficient_with_scattering_by_density_of_states_microvolt_per_K": {"300 K": [-744, -546, -349, -165], "600 K": [-816, -618, -420, -223], "900 K": [-847, -649, -451, -252]}, "seebeck_coefficient_by_axis_microvolt_per_K": {"a": {"300 K": [-771, -573, -375, -181], "600 K": [-827, -628, -430, -231], "900 K": [-850, -652, -454, -254]}, "c": {"300 K": [-773, -575, -377, -182], "600 K": [-825, -626, -428, -229], "900 K": [-849, -650, -452, -252]}}, "conductivity_over_relaxation_time_1e18_per_ohm_m_s": {"300 K": [0.0072, 0.072, 0.71, 6.6], "600 K": [0.0054, 0.054, 0.54, 5.1], "900 K": [0.0044, 0.044, 0.44, 4.2]}, "conductivity_over_relaxation_time_by_axis_1e18_per_ohm_m_s": {"a": {"300 K": [0.0063, 0.063, 0.63, 5.8], "600 K": [0.0048, 0.048, 0.48, 4.6], "900 K": [0.0039, 0.039, 0.39, 3.8]}, "c": {"300 K": [0.0088, 0.088, 0.87, 8.2], "600 K": [0.0067, 0.067, 0.66, 6.3], "900 K": [0.0054, 0.054, 0.54, 5.1]}}, "fermi_level_above_the_conduction_band_bottom_eV": {"300 K": [-0.18, -0.12, -0.06, 0.01], "600 K": [-0.4, -0.29, -0.17, -0.04], "900 K": [-0.64, -0.46, -0.29, -0.1]}, "conductivity_mass_in_electron_masses": {"300 K": [3.9, 3.9, 4.0, 4.3], "600 K": [5.2, 5.2, 5.2, 5.5], "900 K": [6.4, 6.4, 6.4, 6.7]}, "seebeck_mass_in_electron_masses": {"300 K": [8.7, 8.7, 8.6, 8.1], "600 K": [6.6, 6.6, 6.5, 6.2], "900 K": [5.3, 5.3, 5.2, 5.0]}, "highest_power_factor_over_relaxation_time_1e10_W_per_m_K2_s": {"300 K": 22, "600 K": 27, "900 K": 27}, "doping_at_that_power_factor_per_cm3": {"300 K": 1e+21, "600 K": 1e+21, "900 K": 1e+21}, "seebeck_coefficient_at_that_power_factor_microvolt_per_K": {"300 K": -181, "600 K": -230, "900 K": -253}, "gap_of_these_bands_eV": 4.14}, "structure": {"cell": {"a": 9.733, "c": 11.504}, "sites": [["Sr", "18e", 0.3652, 0, 0.25], ["Ca", "6a", 0, 0, 0.25], ["Pt", "6b", 0, 0, 0], ["O", "36f", 0.0242, 0.1802, 0.3938]], "relaxed_in": "r²SCAN", "starting_structure": "a guess, made by putting other elements into another crystal's structure, and relaxing or resizing it with learned potentials"}, "ground_state": {"method": "r²SCAN", "program": "dft", "energy_above_hull_meV_per_atom": 0, "magnetic_order": "none"}, "notes_on_the_results": {"notes": ["The bands are r²SCAN's, corrected by a fit to HSE06's own levels at 36 k-points. Near the edges the fit misses a point that is left out of it by about 1 meV, on average.", "The bands have a gap of 4.14 eV, against a gap of 2.81 eV in r²SCAN with spin–orbit coupling.", "Within 0.3 eV of their bottom, the conduction bands have minima at Γ (one valley), at Γ (one valley, 0.04 eV higher), at Γ (one valley, 0.09 eV higher) and at Γ (one valley, 0.18 eV higher).", "The highest power factor is sought among the dopings of 10¹⁷ to 10²¹ per cm³ that give the coefficient the carriers' own sign, and leave the Fermi level within 0.5 eV of the gap. At 300, 600 and 900 K it is still rising at one of those limits."]}, "run_times": {"this_property": ["r²SCAN+SOC single point with band energies, 5 runs (22 atoms, 32 k-points): from 14 s (bands at 6 k-points) to 50 s (bands at 53 k-points) on 16 vCPUs (AMD EPYC), summing to 2.4 min.", "Gaussian-process model of a hybrid's correction to the bands, 3 runs: 1 s each on 4 vCPUs (Intel Xeon), summing to 3 s.", "HSE06+SOC single point with band energies, 5 runs (22 atoms, 3×3×3 k-mesh, bands at 6 k-points, light settings): 80 s to 2.3 min each on 32 vCPUs (AMD EPYC), summing to 8.6 min.", "BoltzTraP2, band interpolation and Boltzmann transport (22 atoms, 13 bands, 102 irreducible k-points): 4 s on 4 vCPUs (Intel Xeon).", "BoltzTraP2, band interpolation and search for valleys (22 atoms, 13 bands, 102 irreducible k-points): 2 s on 4 vCPUs (Intel Xeon).", "Together these used 5.2 vCPU-hours."]}}